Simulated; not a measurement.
{"formula": "C12H14O16Zn3", "space_group": "P-1", "property": "surface energy and band edges", "of": {"face": "(0 0 1)", "termination": "HO, with O at 1.01 Å beneath it as cut"}, "method": {"name": "r²SCAN+rVV10 on a slab, with HSE06 for the band edges that are marked so", "program": "dft", "known_error": "In our tests on ten faces, ionisation energies were on average 0.4 eV off in HSE06 and 0.8 in r²SCAN, and up to 1.1 and 1.7 too low (MgO), and seven faces' affinities 0.3 and 0.4 eV off on average, and up to 0.9 and 1.2; the surface energy is untested."}, "notes": ["The band edges are the crystal's own, and leave out the face's states in the gap.", "Layers, chains or molecules can stay where the learned potential left them, with forces under the limit, so the outer atoms' moves are unsure.", "The cut isn't flat, but goes round some atoms.", "The slab is bare and stoichiometric. A learned potential (PET-OMat) chose its cut and starting positions, from which r²SCAN+rVV10 relaxed it, with its middle held. A reconstruction may have been missed.", "The remaining notes are on the crystal's structure and ground state.", "The gap in r²SCAN+rVV10 is typically 20 to 30% too narrow, by our tests."], "caution": "Some of these results are doubtful; see the notes after them.", "values": {"surface_energy_J_per_m2": 0.45, "ionisation_energy_eV": 7.0, "electron_affinity_eV": 1.93, "ionisation_energy_hse06_eV": 7.95, "electron_affinity_hse06_eV": 1.43, "gap_at_face_eV": 4.96, "filled_surface_states_above_valence_top_eV": 0.11, "tensile_surface_stress_averaged_over_directions_N_per_m": -0.2, "outer_atoms_move_out_from_slab_middle_A": {"H": -0.59, "O": -1.03}}, "structure": {"cell": {"a": 6.369, "b": 6.989, "c": 9.673, "alpha": 84.36, "beta": 77.54, "gamma": 79.83}, "sites": [["Zn", "1a", 0, 0, 0], ["Zn", "2i", 0.4464, 0.7684, 0.3392], ["H", "2i", 0.0639, 0.4574, 0.7357], ["H", "2i", 0.1169, 0.408, 0.3618], ["H", "2i", 0.2093, 0.5092, 0.056], ["H", "2i", 0.2124, 0.7672, 0.8141], ["H", "2i", 0.2748, 0.0504, 0.6134], ["H", "2i", 0.3338, 0.1841, 0.4793], ["H", "2i", 0.4071, 0.3389, 0.1186], ["C", "2i", 0.0076, 0.6058, 0.6964], ["C", "2i", 0.0832, 0.2657, 0.1785], ["C", "2i", 0.1734, 0.0573, 0.2294], ["C", "2i", 0.1972, 0.6792, 0.5956], ["C", "2i", 0.2617, 0.353, 0.073], ["C", "2i", 0.3304, 0.2684, 0.9289], ["O", "2i", 0.0898, 0.7441, 0.8939], ["O", "2i", 0.133, 0.9148, 0.177], ["O", "2i", 0.2516, 0.6178, 0.4719], ["O", "2i", 0.2839, 0.1089, 0.9049], ["O", "2i", 0.2951, 0.7971, 0.6381], ["O", "2i", 0.2917, 0.0408, 0.3215], ["O", "2i", 0.3022, 0.1833, 0.5825], ["O", "2i", 0.4416, 0.3691, 0.8333]], "relaxed_in": "r²SCAN+rVV10", "starting_structure": "a measured one from the Crystallography Open Database", "slab": {"atoms": 135, "thickness_A": 28.3, "surface_cell": {"a": 6.37, "b": 6.99, "gamma": 79.8}}}, "ground_state": {"method": "r²SCAN+rVV10", "program": "dft", "energy_above_hull_meV_per_atom": 123, "magnetic_order": "none"}, "notes_on_the_results": {"notes": ["Relaxing moves O atoms by up to 1.7 Å, so the values are of a face that has rearranged, and may no longer end as it was cut.", "The cut breaks 4.6 Zn–O (1.95 Å) bonds per nm², besides 4.6 H···O (1.99 Å) hydrogen bonds, for the two new faces together.", "The remaining notes are on the crystal's structure and ground state.", "Its volume ends 6% smaller than in the measured structure from which it began. The calculation leaves out thermal and zero-point expansion."]}, "run_times": {"this_property": ["The learned potential PET-OMat, first guess at the structure, which DFT may not use (45 atoms): 19 s on 4 vCPUs (Intel Xeon).", "The learned potential PET-OMat, screening and relaxations of candidate slabs, 5 runs: from 4.0 min (at most 128 atoms, 1 face) to 17 min (at most 200 atoms, 7 faces) on 16 vCPUs, summing to 48 min.", "r²SCAN+rVV10 relaxation in a fixed cell, 6 runs (cell with vacuum): from 36 s (135 atoms, 6 k-points, 8 steps) to 1.7 min (135 atoms, 6 k-points, 14 steps) on 16 vCPUs, summing to 6.0 min.", "r²SCAN+rVV10 single point, 11 runs: from 8 s (45 atoms, 36 k-points) to 43 s (135 atoms, 12 k-points, cell with vacuum) on 16 vCPUs, summing to 3.5 min.", "r²SCAN+rVV10 single point with band energies, 5 runs: from 5 s (45 atoms, 18 k-points, bands at 1 k-point) to 70 s (135 atoms, 6 k-points, bands at 17 k-points, cell with vacuum) on 16 vCPUs (AMD EPYC), summing to 3.2 min.", "HSE06 single point with band energies (45 atoms, 18 k-points, bands at 7 k-points): 28 s on 16 vCPUs (AMD EPYC).", "HSE06 single point, 2 runs (90 atoms, 4 k-points, cell with vacuum): 59 to 61 s each on 16 vCPUs.", "Together these used 17 vCPU-hours.", "These runs were for 3 cuts of its faces together."]}}